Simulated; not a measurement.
{"formula": "Ac2NSBr", "space_group": "C2/m", "property": "orbital make-up of the electronic states", "method": {"name": "r²SCAN+rVV10, with Löwdin's projections of the states", "program": "our DFT code", "known_error": "In our tests on 61 crystals, our DFT code and VASP agreed within 0.05 eV on a centre and 1 point on a share nine times in ten, but another choice of orbitals often changes a share by 10 to 60% of itself, and typically moves a centre by 0.1 eV, or by 0.3 for an early metal's d and 0.7 for a metal's p."}, "notes": ["Our DFT code projects the states on free atoms' orbitals, made orthogonal by Löwdin's method, and our own script averages over energy, so counts and shares are approximate.", "A shell's centre is the mean energy of the middle 80% of its filled states, over all its element's atoms, and its marks are the means around their 10% and 90% points. Its count includes its share of the bonds, so a formally empty shell has one too.", "What a shell has below the lowest energy that is counted, as in the 2s bands of N, O and F, is left out, so its count can be short.", "Energies are from the valence-band top, and states are counted down to −12 eV. A shell may have gaps between its marks, so its centre is a mean and needn't be a level. Weight in a distant band can pull a mark far out, and the centre too.", "The shares of the highest filled and the lowest empty state are means over any states that are degenerate with them. Those within 0.3 eV can differ, since a flatter band nearby can outweigh that state.", "The rest of the states lies in shells that aren't named, such as most elements' outer s, or in no orbital, as between the atoms. Most metals' empty p shells aren't projected on, so their neighbours' counts and shares take in part of that weight.", "The d shell of Ac is wide enough to take in part of the neighbours' states, so its weight in the filled states can be too high.", "The f shell of Ac is empty in the free atom, so its count is mixed in from other states, and its weight in the filled states depends much on the projection.", "r²SCAN puts the empty f levels of Ac too low, so their share of the lowest empty states can be too high.", "These states are calculated without spin–orbit coupling, which would split Br 4p.", "The remaining notes are on the crystal's structure and ground state.", "The gap in r²SCAN+rVV10 is typically 20 to 30% too narrow, by our tests."], "values": {"filled_shells": {"Ac 6d": {"electrons_per_atom": 1.6, "centre_eV": -2.54, "lower_mark_eV": -8.7, "upper_mark_eV": -0.7}, "Ac 5f": {"electrons_per_atom": 0.4, "centre_eV": -2.26, "lower_mark_eV": -9.0, "upper_mark_eV": -0.6}, "N 2p": {"electrons_per_atom": 3.8, "centre_eV": -0.92, "lower_mark_eV": -1.8, "upper_mark_eV": -0.5}, "S 3p": {"electrons_per_atom": 4.5, "centre_eV": -2.18, "lower_mark_eV": -3.0, "upper_mark_eV": -1.2}, "Br 4p": {"electrons_per_atom": 5.2, "centre_eV": -3.72, "lower_mark_eV": -4.3, "upper_mark_eV": -2.7}}, "shares_within_0.3_eV_of_the_valence_band_top_percent": {"N 2p": 68, "Ac 5f": 10, "S 3p": 9, "Ac 6d": 8, "the rest": 5}, "shares_within_0.3_eV_of_the_conduction_band_bottom_percent": {"Ac 6d": 58, "Ac 5f": 13, "S 3p": 8, "N 2p": 5, "Br 4p": 2, "the rest": 15}, "shares_of_the_highest_filled_state_percent": {"N 2p": 70, "Ac 5f": 10, "S 3p": 9, "Ac 6d": 4, "Br 4p": 1, "the rest": 5}, "shares_of_the_lowest_empty_state_percent": {"Ac 6d": 41, "Ac 5f": 16, "S 3p": 6, "Br 4p": 1, "N 2p": 1, "the rest": 35}}, "structure": {"cell": {"a": 16.102, "b": 4.218, "c": 9.346, "beta": 117.44}, "sites": [["Ac", "4i", 0.1148, 0, 0.1907], ["Ac", "4i", 0.3876, 0, 0.183], ["N", "4i", 0.0547, 0, 0.8951], ["S", "4i", 0.2608, 0, 0.8285], ["Br", "4i", 0.391, 0, 0.5468]], "relaxed_in": "r²SCAN+rVV10", "starting_structure": "a calculated one from the Alexandria database"}, "ground_state": {"method": "r²SCAN+rVV10", "program": "our DFT code", "energy_above_hull_meV_per_atom": 23, "magnetic_order": "none"}, "run_times": {"this_property": ["Our DFT code, r²SCAN+rVV10 single point with density of states (10 atoms, 6×6×6 k-mesh, 14×14×14 k-mesh for the density of states): 4.3 min on 16 vCPUs (Intel Xeon)."]}}